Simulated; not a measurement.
{"series": "On bare monoclinic HfO₂(-111), one Hf atom takes 3 of an anionic ligand", "what_changes": "the ligand", "about": "These values are gathered from the members' own records, and the series may have further members that aren't given here. A pair of members is compared in the methods that have both. The methods disagree on it if two put it in opposite orders, each by more than any stated margin, and it's otherwise too close to tell if one is within that margin. Signs are counted likewise. A percentage is null where the mean size is within the margin. Agreement between methods doesn't show that they're right.", "quantities": [{"quantity": "the energy to take up the last ligand from its acid, in eV", "methods_and_checks": ["A model of a step in thermal atomic layer etching. Materials and reagents are varied systematically, so this pair needn't be a known or workable etch. Each value is the energy of its equation's right side less the left, so a large positive one is a very unfavourable step. What isn't in square brackets is a gas. Each gas is the one written molecule, though some would condense or form dimers, as those of Al and Ga do strongly. Plane-wave PAW DFT, with no zero-point terms. Learned potentials proposed the structures, r²SCAN+rVV10 converged them, and any other method is a single point on those. RPBE has no dispersion term, so can put a state that dispersion binds, as it does a large adsorbed molecule, far too high. This sort missed our check against whether acetylacetone etches oxide powders continuously, a little or not at all, which tests only an order. Over 9 cases, the energy of an atom's whole removal from one flat face in r²SCAN+rVV10 put 7 of 20 like pairs (35%) in the measured order, where the mark was 75% and chance gives 50%. So these energies alone don't tell which oxides an acid etches. No other acid was tested. Split afterwards, 4 of 6 pairs of one valence were right, but only 3 of the other 14. The likely reason is that these energies lack the entropy of the gas that is used up, and so favour a metal that takes more ligands. With two or more ligands on the atom, one search alone can miss a far lower form. "], "members": [{"member": "CF₃COO", "note": "[Hf with 2 CF₃COO, 2 H] + CF₃COOH → [Hf with 3 CF₃COO, 3 H]. With 2 CF₃COO, 1 of the surface's own O has changed site. That state's energy includes this, on which the methods can differ much. With 3 CF₃COO, 1 of the surface's own O has changed site. That state's energy includes this, on which the methods can differ much. With 3 CF₃COO, a ligand is mainly bonded to a neighbouring Hf atom. By a learned potential, the surface with 2 CF₃COO on its Hf atom and 2 H on its O atoms is metastable by about 0.8 eV.", "r²SCAN+rVV10": -2.16, "HSE06-D3(BJ)": -1.95, "rev-vdW-DF2": -1.77, "RPBE": -0.54, "ωB97M-V": -2.21}, {"member": "CH₃COO", "note": "[Hf with 2 CH₃COO, 2 H] + CH₃COOH → [Hf with 3 CH₃COO, 3 H]. With 2 CH₃COO, 1 of the surface's own O has changed site. That state's energy includes this, on which the methods can differ much. With 3 CH₃COO, 1 of the surface's own O has changed site. That state's energy includes this, on which the methods can differ much. With 3 CH₃COO, a ligand is mainly bonded to a neighbouring Hf atom. By a learned potential, the surface with 2 CH₃COO on its Hf atom and 2 H on its O atoms is metastable by about 1.0 eV.", "r²SCAN+rVV10": -2.03, "HSE06-D3(BJ)": -1.88, "rev-vdW-DF2": -1.69, "RPBE": -0.47, "ωB97M-V": -2.12}, {"member": "HCOO", "note": "[Hf with 2 HCOO, 2 H] + HCOOH → [Hf with 3 HCOO, 3 H]. With 2 HCOO, 1 of the surface's own O has changed site. That state's energy includes this, on which the methods can differ much. With 3 HCOO, 1 of the surface's own O has changed site. That state's energy includes this, on which the methods can differ much. With 3 HCOO, a ligand is mainly bonded to a neighbouring Hf atom. By a learned potential, the surface with 3 HCOO on its Hf atom and 3 H on its O atoms is metastable by about 0.9 eV.", "r²SCAN+rVV10": -1.88, "HSE06-D3(BJ)": -1.76, "rev-vdW-DF2": -1.57, "RPBE": -0.65, "ωB97M-V": -1.93}, {"member": "Me₂amd", "note": "[Hf with 2 Me₂amd, 2 H] + H(Me₂amd) → [Hf with 3 Me₂amd, 3 H]. With 2 Me₂amd, 1 of the surface's own O has changed site. That state's energy includes this, on which the methods can differ much. With 3 Me₂amd, the Hf atom has moved 2.8 Å from its site, and is already partly removed. Me₂amd is N,N'-dimethylacetamidinate. By a learned potential, the surface with 3 Me₂amd on its Hf atom and 3 H on its O atoms is metastable by about 0.7 eV. Its own record lists a doubt.", "r²SCAN+rVV10": -0.04, "HSE06-D3(BJ)": 0.08, "rev-vdW-DF2": 0.0, "RPBE": 0.99, "ωB97M-V": 0.05}, {"member": "OCH₃", "note": "[Hf with 2 OCH₃, 2 H] + CH₃OH → [Hf with 3 OCH₃, 3 H]. With 2 OCH₃, 1 of the surface's own O has changed site. That state's energy includes this, on which the methods can differ much. With 2 OCH₃, a ligand is mainly bonded to a neighbouring Hf atom. With 3 OCH₃, 1 of the surface's own O has changed site. That state's energy includes this, on which the methods can differ much. With 3 OCH₃, a ligand is mainly bonded to a neighbouring Hf atom. By a learned potential, the surface with 3 OCH₃ on its Hf atom and 3 H on its O atoms is metastable by about 0.6 eV.", "r²SCAN+rVV10": -1.11, "HSE06-D3(BJ)": -1.02, "rev-vdW-DF2": -0.9, "RPBE": -0.1, "ωB97M-V": -1.13}, {"member": "OiPr", "note": "No reliable value was found."}, {"member": "SCH₃", "note": "[Hf with 2 SCH₃, 2 H] + CH₃SH → [Hf with 3 SCH₃, 3 H]. With 2 SCH₃, 1 of the surface's own O has changed site. That state's energy includes this, on which the methods can differ much. With 3 SCH₃, 2 of the surface's own O have changed site. That state's energy includes this, on which the methods can differ much. By a learned potential, the surface with 3 SCH₃ on its Hf atom and 3 H on its O atoms is metastable by about 1.3 eV.", "r²SCAN+rVV10": 0.0, "HSE06-D3(BJ)": -0.12, "rev-vdW-DF2": 0.2, "RPBE": 1.28, "ωB97M-V": 0.06}, {"member": "acac", "note": "[Hf with 2 acac, 2 H] + Hacac → [Hf with 3 acac, 3 H]. With 2 acac, 1 of the surface's own O has changed site. That state's energy includes this, on which the methods can differ much. With 3 acac, 1 proton lies under the surface, and no way there was calculated. So that state's energy isn't that of binding on top. acac is acetylacetonate. By a learned potential, the surface with 3 acac on its Hf atom and 3 H on its O atoms is metastable by about 1.5 eV. Its own record lists a doubt.", "r²SCAN+rVV10": -0.52, "HSE06-D3(BJ)": -0.35, "rev-vdW-DF2": -0.31, "ωB97M-V": -0.58}, {"member": "acnac", "note": "[Hf with 2 acnac, 2 H] + Hacnac → [Hf with 3 acnac, 3 H]. With 2 acnac, 1 of the surface's own O has changed site. That state's energy includes this, on which the methods can differ much. With 3 acnac, 1 proton lies under the surface, and no way there was calculated. So that state's energy isn't that of binding on top. acnac is 4-iminopent-2-en-2-olate. By a learned potential, the surface with 3 acnac on its Hf atom and 3 H on its O atoms is metastable by about 1.0 eV. Its own record lists a doubt.", "r²SCAN+rVV10": -0.42, "HSE06-D3(BJ)": -0.31, "rev-vdW-DF2": -0.28, "RPBE": 1.0, "ωB97M-V": -0.46}, {"member": "dmae", "note": "[Hf with 2 dmae, 2 H] + Hdmae → [Hf with 3 dmae, 3 H]. With 2 dmae, 1 of the surface's own O has changed site. That state's energy includes this, on which the methods can differ much. With 3 dmae, 2 of the surface's own O have changed site. That state's energy includes this, on which the methods can differ much. dmae is 2-dimethylaminoethoxide. By a learned potential, the surface with 3 dmae on its Hf atom and 3 H on its O atoms is metastable by about 0.9 eV. Its own record lists a doubt.", "r²SCAN+rVV10": -0.97, "HSE06-D3(BJ)": -0.85, "rev-vdW-DF2": -0.65, "ωB97M-V": -1.12}, {"member": "hfac", "note": "[Hf with 2 hfac, 2 H] + Hhfac → [Hf with 3 hfac, 3 H]. With 2 hfac, 1 of the surface's own O has changed site. That state's energy includes this, on which the methods can differ much. With 3 hfac, 1 proton lies under the surface, and no way there was calculated. So that state's energy isn't that of binding on top. With 3 hfac, a ligand is mainly bonded to a neighbouring Hf atom. hfac is hexafluoroacetylacetonate. By a learned potential, the surface with 3 hfac on its Hf atom and 3 H on its O atoms is metastable by about 1.7 eV. Its own record lists a doubt.", "r²SCAN+rVV10": -0.34, "HSE06-D3(BJ)": -0.02, "rev-vdW-DF2": -0.05, "RPBE": 1.06, "ωB97M-V": -0.28}, {"member": "tfac", "note": "[Hf with 2 tfac, 2 H] + Htfac → [Hf with 3 tfac, 3 H]. With 2 tfac, 1 of the surface's own O has changed site. That state's energy includes this, on which the methods can differ much. With 3 tfac, 1 proton lies under the surface, and no way there was calculated. So that state's energy isn't that of binding on top. tfac is trifluoroacetylacetonate. By a learned potential, the surface with 3 tfac on its Hf atom and 3 H on its O atoms is metastable by about 2.1 eV. Its own record lists a doubt.", "r²SCAN+rVV10": -0.48, "HSE06-D3(BJ)": -0.16, "rev-vdW-DF2": -0.16, "ωB97M-V": -0.54}]}]}